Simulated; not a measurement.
{"formula": "HfAgB", "space_group": "P-3m1", "property": "relaxed structure and formation energy", "method": {"name": "r²SCAN", "program": "dft", "known_error": "On alloys and other crystals with few anions or none in our tests, it missed measured formation enthalpies by 0.05 eV per atom and volumes by 1.5% on average. Its competing phases and elements may have used any of our builds. Put on one zero, their energies agreed within 0.13 meV per atom in nine of ten, but about one magnetic run in fifty ended in another state."}, "notes": ["A learned potential took the relaxation's first steps, and DFT finished it. No distortion of lower symmetry was looked for, except any that an order of spins or orbitals brings, so the crystal may be unstable against one.", "The values with spin–orbit coupling rest on a further run, with no atom moved. All the others leave it out.", "The hull is built from a list of measured and predicted phases of these elements, in the same method. Most of those were relaxed by a learned potential and then loosely by DFT, which in a few left the potential's cell as it was.", "In our tests the cohesive energies of 22 transition metals missed by 0.4 eV per atom on average, and a compound carries its elements' errors in proportion.", "The states at the Fermi level are averaged over about 0.1 eV.", "The formation energy is relative to hcp Hf, fcc Ag and α-rhombohedral B.", "Our list of phases has no other structure of this formula, so none was compared."], "structure": {"cell": {"a": 3.134, "c": 10.378}, "sites": [["Hf", "2c", 0, 0, 0.1634], ["Ag", "2d", "1/3", "2/3", 0.3907], ["B", "2d", "1/3", "2/3", 0.9989]], "relaxed_in": "r²SCAN", "before_relaxation": {"source": "a calculated one from the Alexandria database", "space_group": "P-3m1", "cell": {"a": 3.148, "c": 10.465}, "sites": [["Hf", "2c", 0, 0, 0.162], ["Ag", "2d", "1/3", "2/3", 0.3888], ["B", "2d", "1/3", "2/3", 0.9988]]}}, "values": {"formation_energy_eV_per_atom": -0.486, "energy_above_hull_meV_per_atom": 85, "cohesive_energy_eV_per_atom": 5.63, "band_gap_eV": 0.0, "states_at_fermi_level_per_eV_per_atom": 0.35, "unenhanced_sommerfeld_coefficient_mJ_per_K2_per_mol_of_atoms": 0.83, "density_g_per_cm3": 11.18, "volume_Å3_per_atom": 14.71, "magnetic_order": "none", "formation_energy_with_spin_orbit_eV_per_atom": -0.487, "band_gap_with_spin_orbit_eV": 0.0, "states_at_fermi_level_with_spin_orbit_per_eV_per_atom": 0.35, "dimensions_of_bonding": 3, "is_polar": false, "nearest_neighbours_Å": {"B–B": 1.81, "Hf–B": 2.47, "Ag–Ag": 2.9}, "neighbours": {"Hf": "6 B (3 at 2.47 and 3 at 2.49 Å), 3 Ag at 2.97 Å and 7 Hf (6 at 3.13 and 1 at 3.39 Å)", "Ag": "9 Ag (3 at 2.90 and 6 at 3.13 Å) and 3 Hf at 2.97 Å [cuboctahedron]", "B": "3 B at 1.81 Å and 6 Hf (3 at 2.47 and 3 at 2.49 Å)"}, "lowest_mixture_of_other_formulas": [{"formula": "HfB2", "space_group": "P6/mmm", "share_of_atoms": 0.5, "formation_energy_eV_per_atom": -1.07, "structure_is_from": "the Materials Project"}, {"formula": "HfAg", "space_group": "P4/nmm", "share_of_atoms": 0.333, "formation_energy_eV_per_atom": -0.11, "structure_is_from": "the Materials Project"}, {"formula": "Ag", "share_of_atoms": 0.167}], "energy_above_that_mixture_meV_per_atom": 85}, "notes_on_the_results": {"notes": ["No lower state came from starting with parallel or opposed spins."]}, "run_times": {"relaxation_and_ground_state": ["The learned potential PET-MAD, first guess at the structure, which DFT may not use (6 atoms): 12 s on 4 vCPUs (Intel Xeon).", "r²SCAN single point, 10 runs: from 7 s (6 atoms, 144 k-points, spin-polarised) to 26 s (12 atoms, 225 k-points, spin-polarised, light settings) on 4 vCPUs (Intel Xeon), summing to 2.1 min.", "r²SCAN single point, 2 runs (12 atoms, 288 k-points, spin-polarised, light settings): 8 to 19 s each on 16 vCPUs.", "r²SCAN relaxation (6 atoms, 576 k-points, 5 steps): 13 s on 4 vCPUs (Intel Xeon).", "r²SCAN single point with band energies (6 atoms, 676 k-points, bands at 303 k-points): 29 s on 4 vCPUs (Intel Xeon).", "r²SCAN single point with density of states (6 atoms, 225 k-points, 1,800-point k-mesh for the density of states): 12 s on 4 vCPUs (Intel Xeon).", "r²SCAN+SOC single point with density of states (6 atoms, 225 k-points, 1,800-point k-mesh for the density of states): 22 s on 16 vCPUs (Intel Xeon).", "Together these used 26 vCPU-minutes."]}}